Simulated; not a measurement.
{"formula": "NbNiCu", "space_group": "Immm", "property": "relaxed structure and formation energy", "method": {"name": "r²SCAN", "program": "dft", "known_error": "On alloys and other crystals with few anions or none in our tests, it missed measured formation enthalpies by 0.05 eV per atom and volumes by 1.5% on average. Its competing phases and elements may have used any of our builds. Put on one zero, their energies agreed within 0.13 meV per atom in nine of ten, but about one magnetic run in fifty ended in another state."}, "notes": ["A learned potential took the relaxation's first steps, and DFT finished it. No distortion of lower symmetry was looked for, except any that an order of spins or orbitals brings, so the crystal may be unstable against one.", "The hull is built from a list of measured and predicted phases of these elements, in the same method. Most of those were relaxed by a learned potential and then loosely by DFT, which in a few left the potential's cell as it was.", "In our tests the cohesive energies of 22 transition metals missed by 0.4 eV per atom on average, and a compound carries its elements' errors in proportion.", "The states at the Fermi level are averaged over about 0.1 eV.", "The formation energy is relative to bcc Nb, ferromagnetic fcc Ni and fcc Cu.", "Our list of phases has no other structure of this formula, so none was compared."], "structure": {"cell": {"a": 4.171, "b": 5.217, "c": 7.245}, "sites": [["Nb", "4g", 0, 0.2523, 0], ["Ni", "4i", 0, 0, 0.3326], ["Cu", "4j", 0.5, 0, 0.1661]], "relaxed_in": "r²SCAN", "before_relaxation": {"source": "a calculated one from the Alexandria database", "space_group": "Immm", "cell": {"a": 4.212, "b": 5.299, "c": 7.3}, "sites": [["Nb", "4g", 0, 0.2521, 0], ["Ni", "4i", 0, 0, 0.333], ["Cu", "4j", 0.5, 0, 0.1662]]}}, "values": {"formation_energy_eV_per_atom": -0.091, "energy_above_hull_meV_per_atom": 55, "cohesive_energy_eV_per_atom": 5.08, "band_gap_eV": 0.0, "states_at_fermi_level_per_eV_per_atom": 0.7, "unenhanced_sommerfeld_coefficient_mJ_per_K2_per_mol_of_atoms": 1.65, "density_g_per_cm3": 9.07, "volume_Å3_per_atom": 13.14, "magnetic_order": "none", "dimensions_of_bonding": 3, "is_polar": false, "nearest_neighbours_Å": {"Cu–Cu": 2.41, "Ni–Cu": 2.41, "Nb–Nb": 2.58}, "neighbours": {"Nb": "2 Nb at 2.58 and 2.63 Å, 6 Ni (4 at 2.74 and 2 at 2.75 Å) and 6 Cu at 2.74 Å", "Ni": "4 Cu (2 at 2.41 and 2 at 2.61 Å), 1 Ni at 2.43 Å and 6 Nb (4 at 2.74 and 2 at 2.75 Å)", "Cu": "1 Cu at 2.41 Å, 4 Ni (2 at 2.41 and 2 at 2.61 Å) and 6 Nb at 2.74 Å"}, "lowest_mixture_of_other_formulas": [{"formula": "Nb7Ni6", "space_group": "R-3m", "share_of_atoms": 0.578, "formation_energy_eV_per_atom": -0.21, "structure_is_from": "the Materials Project"}, {"formula": "Cu", "share_of_atoms": 0.333}, {"formula": "NbNi3", "space_group": "Pmmn", "share_of_atoms": 0.089, "formation_energy_eV_per_atom": -0.281, "structure_is_from": "the Materials Project"}], "energy_above_that_mixture_meV_per_atom": 55}, "notes_on_the_results": {"notes": ["No lower state came from starting with parallel or opposed spins."]}, "run_times": {"relaxation_and_ground_state": ["The learned potential PET-OMat, first guess at the structure, which DFT may not use (6 atoms): 10 s on 4 vCPUs (AMD EPYC).", "r²SCAN single point, 7 runs (6 atoms): from 10 s (128 k-points, spin-polarised) to 23 s (576 k-points, spin-polarised, light settings) on 4 vCPUs (Intel Xeon), summing to 1.9 min.", "r²SCAN single point, 4 runs (12 atoms, 288 k-points, spin-polarised, light settings): 7 to 16 s each on 16 vCPUs, summing to 47 s.", "r²SCAN relaxation, 2 runs (6 atoms): 6 s (576 k-points, 6 steps) and 7 s (1,152 k-points, 4 steps) on 16 vCPUs (AMD EPYC).", "r²SCAN single point with band energies (6 atoms, 576 k-points, bands at 463 k-points): 5 s on 16 vCPUs (AMD EPYC).", "Together these used 26 vCPU-minutes."]}}